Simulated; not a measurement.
{"formula": "C10H12CdN4O4", "space_group": "P-1", "property": "lattice thermal conductivity", "of": {"temperature_K": 300}, "method": {"name": "the phonons' Boltzmann equation with three-phonon, four-phonon and isotope scattering, and wave-like tunnelling between branches, on forces from r²SCAN+rVV10", "program": "The DFT code, phono3py 4.13 and FourPhonon 1.3, with our own scripts for the force constants", "known_error": "In our tests near 300 K, some in PBEsol, crystals that were too anharmonic for this method or had imaginary modes came out at 0.3 to 4 times the measured value."}, "notes": ["An element's sites are numbered in the order in which the structure lists them.", "Wavevectors q are in the reciprocal axes of the conventional cell.", "The remaining notes are on the crystal's structure and ground state.", "The gap in r²SCAN+rVV10 is typically 20 to 30% too narrow, by our tests."], "caution": "Some of these results are doubtful; see the notes after them.", "values": {"conductivity_W_per_m_K": null}, "structure": {"cell": {"a": 5.011, "b": 6.731, "c": 10.36, "alpha": 74.21, "beta": 84.81, "gamma": 68.72}, "sites": [["Cd", "1a", 0, 0, 0], ["C", "2i", 0.0427, 0.0159, 0.4304], ["C", "2i", 0.0324, 0.0615, 0.669], ["C", "2i", 0.2157, 0.133, 0.3636], ["C", "2i", 0.3647, 0.319, 0.9058], ["C", "2i", 0.456, 0.4723, 0.7907], ["O", "2i", 0.133, 0.2934, 0.8931], ["O", "2i", 0.4786, 0.7725, 0.9891], ["N", "2i", 0.0842, 0.0047, 0.2141], ["N", "2i", 0.2334, 0.1225, 0.2355], ["H", "2i", 0.1632, 0.1607, 0.6626], ["H", "2i", 0.3289, 0.6403, 0.7959], ["H", "2i", 0.3246, 0.2211, 0.3983], ["H", "2i", 0.3483, 0.1813, 0.1542], ["H", "2i", 0.3183, 0.5534, 0.2013], ["H", "2i", 0.5922, 0.5469, 0.3049]], "relaxed_in": "r²SCAN+rVV10", "starting_structure": "a measured one from the Crystallography Open Database"}, "ground_state": {"method": "r²SCAN+rVV10", "program": "dft", "energy_above_hull_meV_per_atom": 179, "magnetic_order": "none"}, "notes_on_the_results": {"notes": ["The conductivity isn't settled, since the calculation gives its phonons a mean width of 68.0% of their frequencies, counting none as over 100%, which is too wide for the method, whose limit is 8%. That width may be the method's error, since the crystal has stiff bonds, with phonons up to 3243 cm⁻¹, and where such bonds swing, as in a molecular ion, this method can overstate four-phonon scattering. Without four-phonon scattering, whose calculated rates are unsure once they are so high, the mean width would be 4.2%. The fitted force constants give no imaginary phonon.", "Much of the heat would pass by tunnelling between modes, which this method overestimates in a crystal of weakly bound layers, chains or molecules. The solution itself came to 2.64 W/(m K), as a mean over directions. That and the figures below may be far off, and count as no values. In our tests, crystals that were too anharmonic mostly came out at 0.4 to 0.9 times their measured conductivities, but CuI at 4 times. The force constants were fitted to the forces in 142 randomly displaced supercells, with Born charges found by perturbation theory with r²SCAN.", "By direction, the solution came to 3.21 W/(m K) along a, 3.10 along b and 2.80 along c, and its principal values are 1.64, 2.12 and 4.16. The lowest lies 24° from the normal to a and c. The lowest isn't settled, since much of it is tunnelling between modes, which this method overestimates across weakly bound layers or chains.", "The heat capacity is 1.64 MJ/(m³ K). In displacements as large as classical thermal motion's, the cubic forces are 12% of the harmonic ones. The strongest bonds set that figure, which says little of a loosely held atom. Over all the modes, most of which carry little heat, the phonons' widths are on average 68.0% of their frequencies, and would be 4.2% without four-phonon scattering. Four-phonon collisions make 86% of the scattering of those that carry the heat.", "Half of the heat is carried by phonons below 34 cm⁻¹, and nine tenths below 79, in a spectrum that reaches 3243 and whose widest gap runs from 1637 to 2931. Half is carried by free paths of over 0.87 nm, in modes that hold 0.54% of the heat capacity. Half is carried by phonons that are faster than 2.0 km/s, and half by those that live longer than 0.42 ps. These medians follow whichever modes still carry the heat, so more scattering can raise them.", "By frequency, in steps of 20 cm⁻¹ from zero, the shares of the heat are 20, 44, 12, 14, 2, 2, 1 and 0%, with 5% above 160. By branch, counted from the lowest at each wavevector, the first 6 carry 32, 28, 18, 4, 8 and 1%, and the other 87 together 8%.", "These are the 8 modes with the largest shares of the heat on this mesh of 189 wavevectors, each with its number of equivalent wavevectors, its frequency, speed and lifetime, and their joint share: branch 3 at q = (1/9, 0, 0), ×2, 31 cm⁻¹, 3.6 km/s, 1.0 ps, 8.1%; branch 1 at q = (0, 0, 1/3), ×2, 13 cm⁻¹, 1.3 km/s, 4.0 ps, 6.8%; branch 1 at q = (1/9, 0, 0), ×2, 14 cm⁻¹, 2.2 km/s, 1.5 ps, 4.6%; branch 2 at q = (1/9, 0, 1/3), ×2, 37 cm⁻¹, 2.9 km/s, 0.76 ps, 4.5%; branch 2 at q = (2/9, −1/7, 0), ×2, 33 cm⁻¹, 2.4 km/s, 1.5 ps, 3.9%; branch 1 at q = (1/9, 0, −1/3), ×2, 23 cm⁻¹, 2.3 km/s, 1.0 ps, 3.8%; branch 2 at q = (0, 1/7, 1/3), ×2, 26 cm⁻¹, 2.3 km/s, 0.55 ps, 2.5%; branch 2 at q = (0, 0, 1/3), ×2, 25 cm⁻¹, 1.6 km/s, 0.93 ps, 2.4%. The modes nearest Γ also stand for the longer waves that the mesh misses, so their shares, and those of the lowest frequencies, depend on the mesh. The four-phonon rates are sampled at random, so the lifetime and share of a mode that is scattered mostly that way can be far off.", "It would be 23% higher without four-phonon scattering, the same with one isotope of each element, and the same by relaxation times, which treat every collision as resisting the flow. Tunnelling between modes gives 99% of it, or 2.6 W/(m K), which is left out of the shares of the heat above. In grains of 100 nm, whose walls scatter every phonon, it is 2.64 W/(m K), or 100% as much. That includes 2.6 W/(m K) of tunnelling, which was calculated again with the walls' scattering added to the modes' widths. Of the heat in those grains, tunnelling aside, half is carried below 35 cm⁻¹ and nine tenths below 79, and the lowest three branches carry 78%. Tunnelling isn't calculated again for the mean values without four-phonon scattering and with one isotope of each element, but is held at 2.6 W/(m K).", "By the fitted force constants, the lowest optical mode at Γ is 68 cm⁻¹, with 35% of its kinetic energy on O (32% on O1), 33% on C (15% on C5) and 27% on N (13% on N1 and 13% on N2); and the lowest mode of the waves that double the cell, at q = (0, 0, 1/2), is 15 cm⁻¹, with 41% of its kinetic energy on Cd, 22% on O (11% on O1 and 11% on O2), 20% on C and 14% on N. Under 40 cm⁻¹ the fit can be off by tens of cm⁻¹, and can hide a weak instability. A mode can be low because its atoms are heavy, so these shares needn't show which atom is held most loosely.", "At 300 K its phonons are strongly damped. Heat then also shifts their frequencies, which is left out, and can change the value by a third or more. The widths and the four-phonon share may be too high, and the conductivity too low, since the crystal has stiff bonds, with phonons up to 3243 cm⁻¹, and where such bonds swing, as in a molecular ion, this method can overstate four-phonon scattering. Hydrogen's zero-point motion is large, and its effect on the force constants is left out. In our test, r²SCAN gave LiH 1.5 times its measured conductivity, and NaH 3 times a pressed pellet's.", "In its harmonic spectrum, by frozen waves, a mode at Γ or on the zone's boundary is too soft, beside the calculation's noise, to be sure of its frequency or that it's real.", "The remaining notes are on the crystal's structure and ground state.", "Its volume ends 7% smaller and its cell's b ends 7% shorter than in the measured structure from which it began. The calculation leaves out thermal and zero-point expansion."]}, "run_times": {"this_property": ["Drawing of randomly displaced supercells: 13 s on 4 vCPUs (Intel Xeon).", "r²SCAN+rVV10 single point, 146 runs: from 5 s (124 atoms, 4 k-points) to 35 s (124 atoms, 6 k-points) on 16 vCPUs, summing to 31 min.", "r²SCAN DFPT permittivity and Born charges with their ground state (31 atoms, 30 k-points, further k-points of its own for the field's response): 20 s on 16 vCPUs (Intel Xeon).", "phono3py and FourPhonon, phonon Boltzmann transport with three-phonon scattering and randomly sampled four-phonon processes, after a fit of force constants to given forces (31 atoms, 189 three-phonon q-points): 28 min on 32 vCPUs (AMD EPYC).", "Together these used 23 vCPU-hours."]}}